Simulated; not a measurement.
{"series": "Guests put into the same voids of amorphous Ti₄₂Si₈N₅₀, in which only the guest changes", "guest": "W", "host": "amorphous Ti₄₂Si₈N₅₀", "what": "One extra W atom, put in turn into each cell's roomiest void and the roomiest that lies 4.5 Å or more from that, and the lowest way that was found out of the place in which it comes to rest. That can be the site of a host atom, which it has pushed away. These are single hops, often uphill or with neighbours moving too, and not a path across the film.", "method": "Plane-wave PAW DFT in our DFT code, in neutral cells at the host's own lattice, with a Gaussian smearing of 0.1 eV and no vibrational terms. r²SCAN relaxed the atoms to about 0.025 eV/Å, and ran climbing-image elastic bands to 0.06, at the one k-point (¼, ¼, ¼) and without the program's default test that a top has only one unstable direction. Its energies are single points with a search for lower electronic states, on a shifted 2×2×2 mesh, with a smooth cutoff centred on 510 eV, and are extrapolated to no smearing. PBEsol and RPBE have the same structures, scaled to the host's volume in that functional, with no relaxation or search of their own, so a very low barrier can come out negative. They start from r²SCAN's state, or for a foreign guest from V to Ni afresh, with a moment on it.", "search": "The learned potential PET-MAD-S 1.6 let the guest fall, up to six times, to any lower state that it found within 2 Å or behind a barrier under 0.3 eV. It then pulled it in up to 16 directions until it rested in a well 2 Å or more away, and relaxed up to six of those paths. r²SCAN ran up to four of the lowest. From r²SCAN's start, another learned potential then made bands to up to 32 points around the guest, and r²SCAN ran up to three of the lowest. Where r²SCAN met a lower start, both searches proposed again from there, for up to six rounds in all. r²SCAN's lowest band from the last start that moves the guest 1.8 Å or more is given, with any that ends in a well preferred.", "definitions": "The solution energy is the cell's with the guest, less the host's and that of an atom of the guest's element. Where the host relaxed to a lower state once the guest was taken out, that state is the reference (host_settled_by_eV). The barrier is the path's top over its start, and the top over the element is the sum of those two. Any settling of the glass along the path counts in its top and end. An element's reference is its crystal, relaxed in each functional: body-centred cubic W. A rate is (kT/h) exp(−barrier/kT), with that prefactor assumed, for a guest that is already at the start. It ignores the hop back, and so is no rate of diffusion. Neighbours lie within 0.45 Å of the sum of the two covalent radii. Charges and volumes are Bader's, and are null where the program warned of unstable basins at or beside the guest, and for Be, whose charges proved erratic. Moments are Hirshfeld's, and in a host that is otherwise no magnet a small one on the cell alone may be an artefact. atoms_near lists those within 3.6 Å of the guest, by their x, y and z from it in Å. band is at the one k-point, and gives each image's distance of the guest from its start in Å, and its energy in eV. Of the other bands, an unfinished one was usually stopped as too high, so its top is no saddle, and one to no well ends under 0.05 eV below its top. band's_warnings are the program's own codes. estimated_change_at_a_relaxed_volume_eV comes from the pressures and the bulk modulus, and isn't included in any value.", "lab_check": "This missed its check. It rests on three loose measurements of Cu's activation energy, with a mark of 25% on average. The last probably includes the energy of solution, and our mean top over the element is 58% under it. We found no value that we could use for amorphous Ta–N, Ta–Si–N, Ti–Si–N, W–N or a carbide. In 32 scored cases in metallic glasses the same barrier was on average 53% off, and too low in all. So these single hops' barriers and rates shouldn't be taken for those of long-range diffusion. No solution energy was checked.", "known_errors": "Sites differ, so in nitrides and carbides a case's mean solution energy has a standard error of about 0.24 eV (34% of its typical size), and its mean barrier one of 0.23 eV (18%). In other hosts those are 0.16 eV (26%) and 0.18 eV (16%). A missed path leaves a barrier too high, and a missed site leaves a solution energy too high and usually its barrier too low. A settling of the glass that no run exposed counts as binding, and leaves a solution energy too low. The later rounds of the search lowered the first round's top by over 0.1 eV in 161 of 791 voids. In 5% of hops the motion across the top is chiefly the host's, so the barrier of the guest's own step may differ. In 15 cases, a search twice as hard from another seed moved 90 solution energies by a mean of 0.24 eV (31% of their mean size): 22 down and 14 up by over 0.1 eV, and at worst by 2.0. It moved 88 barriers by a mean of 0.29 eV (22% of their mean size): 22 down and 24 up by over 0.1 eV, and at worst by 2.5. It moved those 15 cases' mean barriers by a mean of 0.16 eV (12% of their mean size). Going from the one k-point to the mesh moved 1309 barriers of voids and vacancies by a mean of 0.05 eV (5% of their mean size), and a 3×3×3 mesh then moved 16 voids' barriers by a mean of 0.02 eV (1% of their mean size). VASP's r²SCAN, on the same structures, differed from 23 barriers by a mean of 0.005 eV (0.5% of their mean size). The test of a top's order left 13 voids' barriers unchanged, 12 of them in metallic glasses. Three more, in trial cells of nitrides, gave no comparison, as the repeat found a lower start. No larger cell was tried.", "the_host": {"cells": "3 periodic cells with no surface, chosen from four or five for a low energy and no strong Bragg peak, though so small a cell can be partly ordered or demixed. Learned potentials quenched them from the melt (NEP89, under 1 GPa, at about 100 and 400 K/ps; PET-MAD-S 1.6 at about 200 K/ps), with springs to keep hot anions from pairing. The learned PET-MAD-S 1.6 annealed each briefly and kept whichever of 560 or more local disturbances, swaps of unlike atoms among them, lowered it, and r²SCAN relaxed it to about zero stress. Such a glass can still settle further, and a deposited film can be more porous, less pure or crystalline.", "atoms_in_a_cell": {"N": 60, "Si": 10, "Ti": 50}, "in_r²SCAN_without_spin": {"density_g_cm3": 4.37, "one_cell's_rough_bulk_modulus_GPa": 180, "states_at_the_Fermi_level_per_eV_and_atom": 0.34, "mean_Bader_charges_e": {"N": -1.82, "Si": 1.97, "Ti": 1.79}}}, "over_the_voids": {"solution_energy_eV": {"count": 6, "mean": {"r²SCAN": 1.09, "PBEsol": 0.55, "RPBE": 1.11}, "r²SCAN's_range": [-0.06, 2.18], "r²SCAN's_standard_error": 0.29, "methods'_agreement_beyond_0.05_eV": {"on_each_member's_sign": {"agree": 6, "disagree": 0}, "on_each_pair's_order": {"agree": 13, "disagree": 0, "too_close_to_tell": 2}}}, "barrier_eV": {"count": 6, "mean": {"r²SCAN": 1.73, "PBEsol": 1.62, "RPBE": 1.72}, "r²SCAN's_range": [1.47, 2.07], "r²SCAN's_standard_error": 0.11, "methods'_agreement_beyond_0.05_eV": {"on_each_member's_sign": {"agree": 6, "disagree": 0}, "on_each_pair's_order": {"agree": 5, "disagree": 6, "too_close_to_tell": 4}}}, "top_over_the_element_eV": {"count": 6, "mean": {"r²SCAN": 2.81, "PBEsol": 2.17, "RPBE": 2.83}, "r²SCAN's_range": [1.41, 3.66], "r²SCAN's_standard_error": 0.32, "methods'_agreement_beyond_0.05_eV": {"on_each_member's_sign": {"agree": 6, "disagree": 0}, "on_each_pair's_order": {"agree": 14, "disagree": 0, "too_close_to_tell": 1}}}}, "voids": [{"cell": 1, "solution_energy_eV": {"r²SCAN": 2.18, "PBEsol": 1.53, "RPBE": 2.15}, "barrier_eV": {"r²SCAN": 1.48, "PBEsol": 1.6, "RPBE": 1.54}, "top_over_the_element_eV": {"r²SCAN": 3.66, "PBEsol": 3.14, "RPBE": 3.69}, "end_over_start_eV": {"r²SCAN": 1.3, "PBEsol": 1.36, "RPBE": 1.3}, "log10_of_the_hop's_rate_per_s": {"100 °C": {"r²SCAN": -7.1, "PBEsol": -8.7, "RPBE": -7.9, "spread": 1.6}, "400 °C": {"r²SCAN": 2.1, "PBEsol": 1.2, "RPBE": 1.6, "spread": 0.9}}, "in_r²SCAN": {"start's_distance_from_the_void_Å": 1.5, "at_the_start": {"neighbours": {"N": {"count": 5, "shortest_Å": 2.01, "mean_Å": 2.16}, "Si": {"count": 1, "shortest_Å": 2.75, "mean_Å": 2.75}, "Ti": {"count": 6, "shortest_Å": 2.63, "mean_Å": 2.86}}, "charge_e": 1.29, "volume_Å³": 16.1, "moment_μB": 0.0, "atoms_near": "N -0.48 1.88 0.54; N -0.98 -1.09 1.56; N -1.60 -0.60 -1.32; N 1.01 -1.75 -0.93; N 2.10 0.76 -0.27; Ti -2.09 1.45 -0.66; Ti -0.42 -2.64 0.33; Si 2.31 -0.59 -1.37; Ti -0.14 -0.73 -2.73; Ti -1.47 0.95 2.23; Ti -2.77 -1.08 0.32; Ti 1.25 2.92 0.21; N -3.31 0.82 0.79; Si 3.25 1.07 1.10"}, "host_atoms_displaced_over_1_Å_at_the_start": {}, "rise_in_the_cell's_pressure_on_insertion_GPa": 1.11, "estimated_change_at_a_relaxed_volume_eV": {"solution_energy": -0.03, "barrier": 0.02}, "at_the_top": {"neighbours": {"N": {"count": 5, "shortest_Å": 2.02, "mean_Å": 2.23}, "Si": {"count": 3, "shortest_Å": 2.82, "mean_Å": 2.95}, "Ti": {"count": 5, "shortest_Å": 2.47, "mean_Å": 2.85}}, "charge_e": 1.34, "volume_Å³": 14.3, "moment_μB": 0.0, "cell's_moment_μB": 0.4, "atoms_near": "N -1.98 -0.22 0.31; N 0.34 -0.31 1.99; N 0.08 -0.80 -2.15; N 2.24 -0.81 -0.12; N 1.27 1.59 -1.25; Ti -1.32 -1.85 -0.97; Ti -0.80 -2.03 1.79; Si 1.40 0.34 -2.43; Si 0.56 1.37 2.45; Ti 1.40 -2.22 -1.14; Ti -2.28 1.82 0.87; Ti 2.41 -0.60 1.79; N 2.07 1.58 1.61; N -0.04 -3.16 0.01; Si 2.46 2.01 -0.04; N -1.50 2.70 -0.94; N -0.67 2.44 2.01"}, "moving_most_across_the_top": "the guest", "at_the_end": {"neighbours": {"N": {"count": 4, "shortest_Å": 2.1, "mean_Å": 2.18}, "Si": {"count": 2, "shortest_Å": 2.81, "mean_Å": 2.93}, "Ti": {"count": 5, "shortest_Å": 2.49, "mean_Å": 2.75}}, "charge_e": 1.03, "volume_Å³": 15.3, "moment_μB": 0.0}, "jump_Å": 2.09, "neighbours_left_behind": 7, "other_atoms_that_moved_over_1_Å": [], "band": [[0.0, 0.0], [0.3, 0.38], [0.0, 0.1], [0.3, 0.47], [0.3, 0.52], [0.3, 0.38], [0.7, 1.06], [1.2, 1.29], [1.4, 1.38], [1.8, 1.56], [2.1, 1.41]], "other_bands'_tops_eV": ["2.13", "2.13", "2.48", "1.99 (unfinished)", "2.47 (unfinished)"], "moved_with_spin": false, "rise_in_the_cell's_pressure_from_start_to_top_GPa": -0.68}}, {"cell": 1, "solution_energy_eV": {"r²SCAN": 1.22, "PBEsol": 0.92, "RPBE": 1.36}, "barrier_eV": {"r²SCAN": 2.07, "PBEsol": 1.54, "RPBE": 2.11}, "top_over_the_element_eV": {"r²SCAN": 3.29, "PBEsol": 2.46, "RPBE": 3.47}, "end_over_start_eV": {"r²SCAN": 0.23, "PBEsol": -0.17, "RPBE": 0.17}, "log10_of_the_hop's_rate_per_s": {"100 °C": {"r²SCAN": -15.1, "PBEsol": -7.9, "RPBE": -15.6, "spread": 7.7}, "400 °C": {"r²SCAN": -2.4, "PBEsol": 1.6, "RPBE": -2.7, "spread": 4.3}}, "in_r²SCAN": {"start's_distance_from_the_void_Å": 0.5, "at_the_start": {"neighbours": {"N": {"count": 5, "shortest_Å": 2.05, "mean_Å": 2.18}, "Si": {"count": 1, "shortest_Å": 2.99, "mean_Å": 2.99}, "Ti": {"count": 10, "shortest_Å": 2.7, "mean_Å": 3.11}}, "charge_e": 1.24, "volume_Å³": 14.8, "moment_μB": 0.0, "cell's_moment_μB": 0.1, "atoms_near": "N 0.35 -2.00 -0.26; N -1.68 -0.05 -1.21; N 1.32 1.04 -1.41; N 1.14 0.66 1.77; N -0.40 2.29 0.48; Ti -1.05 1.12 2.22; Ti -1.19 -1.91 -1.63; Ti -0.27 0.63 -2.70; Ti -2.03 1.94 -0.58; Ti -2.77 -0.63 0.57; Si 2.75 0.17 -1.16; Ti 2.32 -2.29 0.51; Ti -0.67 -3.07 1.17; N 2.64 -1.52 -1.42; Ti 1.23 2.80 1.48; Ti 0.68 3.15 -1.16; N -2.98 1.26 1.12; Si 2.89 0.82 1.84; N 1.07 -2.42 2.35; N 0.09 -1.48 -3.26"}, "host_atoms_displaced_over_1_Å_at_the_start": {}, "rise_in_the_cell's_pressure_on_insertion_GPa": 0.39, "estimated_change_at_a_relaxed_volume_eV": {"solution_energy": 0.0, "barrier": -0.01}, "at_the_top": {"neighbours": {"N": {"count": 5, "shortest_Å": 2.1, "mean_Å": 2.3}, "Si": {"count": 1, "shortest_Å": 2.67, "mean_Å": 2.67}, "Ti": {"count": 7, "shortest_Å": 2.61, "mean_Å": 2.92}}, "charge_e": 1.06, "volume_Å³": 15.8, "moment_μB": 0.6, "cell's_moment_μB": 1.2, "moment's_size_in_each_method_μB": {"r²SCAN": 0.5, "PBEsol": 0.0, "RPBE": 0.3}, "atoms_near": "N 0.76 -1.42 -1.35; N 1.51 -1.02 1.16; N -1.83 -1.12 -0.86; N -0.85 1.08 -1.96; N 1.51 1.84 0.84; Ti -0.66 2.33 0.98; Si -1.01 -0.18 2.47; Ti 0.38 -2.63 0.42; Ti -0.73 -0.70 -2.58; N -0.97 -1.86 1.95; Ti -2.82 0.52 -0.46; Ti 1.71 0.46 2.37; Ti 2.72 -1.28 -0.62; Ti -2.43 -2.32 0.57; N -2.45 2.38 0.10"}, "moving_most_across_the_top": "the guest", "at_the_end": {"neighbours": {"N": {"count": 4, "shortest_Å": 1.94, "mean_Å": 2.05}, "Si": {"count": 1, "shortest_Å": 2.62, "mean_Å": 2.62}, "Ti": {"count": 7, "shortest_Å": 2.68, "mean_Å": 2.91}}, "charge_e": 1.23, "volume_Å³": 15.6, "moment_μB": 0.0}, "jump_Å": 2.36, "neighbours_left_behind": 9, "other_atoms_that_moved_over_1_Å": ["Ti 1.7"], "band": [[0.0, 0.0], [0.1, 0.22], [0.8, 1.3], [1.0, 1.65], [1.4, 2.04], [1.4, 2.03], [1.6, 2.18], [2.1, 1.11], [2.3, 0.57], [2.3, 0.27], [2.4, 0.15]], "other_bands'_tops_eV": ["2.29", "2.40 (to no well)", "2.90 (unfinished)", "3.12 (unfinished)", "3.91 (unfinished)"], "moved_with_spin": false, "rise_in_the_cell's_pressure_from_start_to_top_GPa": -1.17}}, {"cell": 2, "solution_energy_eV": {"r²SCAN": -0.06, "PBEsol": -0.6, "RPBE": -0.1}, "barrier_eV": {"r²SCAN": 1.47, "PBEsol": 1.37, "RPBE": 1.56}, "top_over_the_element_eV": {"r²SCAN": 1.41, "PBEsol": 0.78, "RPBE": 1.46}, "end_over_start_eV": {"r²SCAN": 0.63, "PBEsol": 0.58, "RPBE": 0.58}, "log10_of_the_hop's_rate_per_s": {"100 °C": {"r²SCAN": -7.0, "PBEsol": -5.6, "RPBE": -8.2, "spread": 2.6}, "400 °C": {"r²SCAN": 2.1, "PBEsol": 2.9, "RPBE": 1.5, "spread": 1.4}}, "host_settled_by_eV": {"r²SCAN": 0.22}, "in_r²SCAN": {"start's_distance_from_the_void_Å": 2.2, "at_the_start": {"neighbours": {"N": {"count": 3, "shortest_Å": 1.92, "mean_Å": 1.98}, "Si": {"count": 1, "shortest_Å": 2.43, "mean_Å": 2.43}, "Ti": {"count": 6, "shortest_Å": 2.62, "mean_Å": 2.86}}, "charge_e": 0.93, "volume_Å³": 16.9, "moment_μB": 0.0, "atoms_near": "N 0.35 -0.86 1.69; N -1.92 0.01 -0.32; N 0.66 -1.37 -1.39; Si 0.63 2.32 -0.34; Ti 1.54 0.34 -2.08; Ti -1.36 -1.55 -1.70; Ti 0.88 -2.54 0.39; Ti -1.82 -1.40 1.46; N -1.30 -2.87 0.10; Ti 2.37 -0.28 2.11; Ti -2.23 1.67 -1.63; N -0.83 3.03 -1.01; N 1.67 2.34 -1.82; Si 3.39 -0.61 -0.17"}, "host_atoms_displaced_over_1_Å_at_the_start": {"Ti": 1}, "rise_in_the_cell's_pressure_on_insertion_GPa": 1.32, "estimated_change_at_a_relaxed_volume_eV": {"solution_energy": -0.04, "barrier": 0.04}, "at_the_top": {"neighbours": {"N": {"count": 4, "shortest_Å": 1.93, "mean_Å": 2.32}, "Si": {"count": 2, "shortest_Å": 2.44, "mean_Å": 2.52}, "Ti": {"count": 6, "shortest_Å": 2.82, "mean_Å": 3.16}}, "charge_e": 0.86, "volume_Å³": 18.0, "moment_μB": 0.0, "atoms_near": "N 0.45 -1.86 0.23; N 0.89 2.04 -0.40; N -1.64 -0.86 -1.58; Si 0.68 1.33 -1.93; Si -2.18 0.25 1.38; N 1.90 0.19 1.84; Ti -1.63 -2.30 -0.05; Ti 2.49 -1.29 0.65; Ti -0.54 3.05 0.75; Ti 0.56 1.07 3.00; Ti 2.25 2.18 0.91; N -0.70 2.09 -2.59; Si -3.33 1.17 -0.43"}, "moving_most_across_the_top": "the guest", "at_the_end": {"neighbours": {"N": {"count": 3, "shortest_Å": 1.99, "mean_Å": 2.11}, "Si": {"count": 2, "shortest_Å": 2.47, "mean_Å": 2.57}, "Ti": {"count": 7, "shortest_Å": 2.62, "mean_Å": 3.08}}, "charge_e": 0.94, "volume_Å³": 17.2, "moment_μB": 0.0}, "jump_Å": 2.37, "neighbours_left_behind": 6, "other_atoms_that_moved_over_1_Å": [], "band": [[0.0, 0.0], [0.2, 0.63], [0.6, 1.08], [1.1, 1.19], [1.5, 0.99], [1.5, 0.98], [1.5, 1.05], [1.7, 1.5], [2.1, 1.03], [2.2, 0.74], [2.4, 0.64]], "other_bands'_tops_eV": ["1.60", "3.12 (unfinished)", "4.99 (unfinished)"], "moved_with_spin": false, "rise_in_the_cell's_pressure_from_start_to_top_GPa": -1.53}}, {"cell": 2, "took_the_site_of_a_host_atom": "Ti", "doubts": ["Some of these results are doubtful; see the notes after them."], "solution_energy_eV": {"r²SCAN": 0.94, "PBEsol": 0.3, "RPBE": 0.99}, "barrier_eV": {"r²SCAN": 1.78, "PBEsol": 1.95, "RPBE": 1.78}, "top_over_the_element_eV": {"r²SCAN": 2.72, "PBEsol": 2.25, "RPBE": 2.77}, "end_over_start_eV": {"r²SCAN": 1.31, "PBEsol": 1.47, "RPBE": 1.23}, "log10_of_the_hop's_rate_per_s": {"100 °C": {"r²SCAN": -11.1, "PBEsol": -13.4, "RPBE": -11.1, "spread": 2.3}, "400 °C": {"r²SCAN": -0.2, "PBEsol": -1.5, "RPBE": -0.2, "spread": 1.3}}, "host_settled_by_eV": {"r²SCAN": 2.43}, "in_r²SCAN": {"start's_distance_from_the_void_Å": 3.4, "at_the_start": {"neighbours": {"N": {"count": 4, "shortest_Å": 1.97, "mean_Å": 2.09}, "Si": {"count": 1, "shortest_Å": 2.85, "mean_Å": 2.85}, "Ti": {"count": 9, "shortest_Å": 2.68, "mean_Å": 2.97}}, "charge_e": 0.85, "volume_Å³": 17.3, "moment_μB": 0.0, "atoms_near": "N 1.70 0.64 0.77; N -1.10 -1.75 0.34; N 1.00 -1.34 -1.30; N 0.43 1.37 -1.62; Ti -1.03 -1.74 -1.77; Si -2.78 0.54 -0.31; Ti 0.56 1.72 2.27; Ti 0.84 -2.77 0.37; Ti 1.03 0.03 -2.74; Ti -1.03 -1.55 2.26; Ti 1.83 -0.87 2.18; Ti 0.44 2.94 -0.52; Ti 2.95 -0.84 -0.79; Ti -1.33 1.58 -2.45; N -0.90 -0.41 -3.20"}, "host_atoms_displaced_over_1_Å_at_the_start": {"N": 4, "Si": 1, "Ti": 6}, "rise_in_the_cell's_pressure_on_insertion_GPa": 0.42, "estimated_change_at_a_relaxed_volume_eV": {"solution_energy": 0.01, "barrier": 0.0}, "at_the_top": {"neighbours": {"N": {"count": 1, "shortest_Å": 2.05, "mean_Å": 2.05}, "Si": {"count": 3, "shortest_Å": 2.31, "mean_Å": 2.5}, "Ti": {"count": 6, "shortest_Å": 2.57, "mean_Å": 3.13}}, "charge_e": -0.05, "volume_Å³": 21.3, "moment_μB": 0.0, "atoms_near": "N 0.40 -2.01 0.04; Si -1.10 1.95 -0.58; Si -1.67 0.64 1.72; Ti 0.27 -1.52 2.06; Ti 0.58 -1.66 -2.04; Si -1.95 -1.23 -1.43; N 2.74 0.99 0.40; N -1.11 -0.51 2.95; N 2.51 -1.20 -1.67; Ti 0.10 1.61 -2.86; Ti 1.85 1.84 2.09; Ti 2.04 2.57 -0.64; N 0.56 -0.31 -3.43; N -0.24 3.16 -1.50; Ti 2.27 -2.68 0.08"}, "moving_most_across_the_top": "the guest", "at_the_end": {"neighbours": {"N": {"count": 2, "shortest_Å": 1.96, "mean_Å": 2.22}, "Si": {"count": 4, "shortest_Å": 2.38, "mean_Å": 2.55}, "Ti": {"count": 4, "shortest_Å": 2.78, "mean_Å": 2.85}}, "charge_e": 0.3, "volume_Å³": 19.2, "moment_μB": 0.0, "cell's_moment_μB": 0.4}, "jump_Å": 2.63, "neighbours_left_behind": 10, "other_atoms_that_moved_over_1_Å": ["Si 1.0"], "band": [[0.0, 0.0], [0.1, 0.35], [0.2, 0.3], [0.2, 0.09], [0.5, 0.36], [0.6, 0.63], [0.8, 0.72], [1.4, 1.83], [2.0, 1.75], [3.0, 1.24], [2.6, 1.36]], "band's_warnings": ["neb_end_point"], "other_bands'_tops_eV": ["1.83", "1.83", "2.32", "2.32 (unfinished)", "2.57 (unfinished)", "2.57 (unfinished)"], "moved_with_spin": false, "rise_in_the_cell's_pressure_from_start_to_top_GPa": -0.02}, "notes_on_the_results": {"doubts": ["The host settled by 2.4 eV around this guest, so its cell is no longer quite the one that other guests met."]}}, {"cell": 3, "solution_energy_eV": {"r²SCAN": 1.03, "PBEsol": 0.43, "RPBE": 1.13}, "barrier_eV": {"r²SCAN": 1.57, "PBEsol": 1.68, "RPBE": 1.53}, "top_over_the_element_eV": {"r²SCAN": 2.6, "PBEsol": 2.11, "RPBE": 2.66}, "end_over_start_eV": {"r²SCAN": 0.82, "PBEsol": 0.73, "RPBE": 0.75}, "log10_of_the_hop's_rate_per_s": {"100 °C": {"r²SCAN": -8.3, "PBEsol": -9.9, "RPBE": -7.8, "spread": 2.1}, "400 °C": {"r²SCAN": 1.4, "PBEsol": 0.5, "RPBE": 1.7, "spread": 1.2}}, "in_r²SCAN": {"start's_distance_from_the_void_Å": 1.0, "at_the_start": {"neighbours": {"N": {"count": 4, "shortest_Å": 2.01, "mean_Å": 2.12}, "Si": {"count": 1, "shortest_Å": 3.18, "mean_Å": 3.18}, "Ti": {"count": 8, "shortest_Å": 2.63, "mean_Å": 2.85}}, "charge_e": 0.74, "volume_Å³": 16.5, "moment_μB": 0.0, "atoms_near": "N -0.38 1.27 -1.50; N 1.84 -0.82 -0.30; N -2.14 0.27 0.11; N 0.61 0.73 2.05; Ti 1.61 0.77 -1.93; Ti -2.12 -1.69 -0.20; Ti 0.39 2.72 0.08; Ti -1.66 0.92 2.01; Ti 2.52 0.73 0.92; Ti 0.73 -2.19 -1.72; Ti -1.11 -0.32 -2.88; Si 0.28 -0.58 3.11; Ti -2.29 2.11 -0.74; N 0.43 -2.13 2.44; N 2.39 2.17 -0.50; N -1.42 -2.18 -2.02; N -1.41 2.86 0.98; N 0.97 -0.68 -3.32"}, "host_atoms_displaced_over_1_Å_at_the_start": {}, "rise_in_the_cell's_pressure_on_insertion_GPa": 0.31, "estimated_change_at_a_relaxed_volume_eV": {"solution_energy": 0.0, "barrier": -0.01}, "at_the_top": {"neighbours": {"N": {"count": 3, "shortest_Å": 1.96, "mean_Å": 2.07}, "Si": {"count": 1, "shortest_Å": 2.69, "mean_Å": 2.69}, "Ti": {"count": 8, "shortest_Å": 2.64, "mean_Å": 3.09}}, "charge_e": 0.63, "volume_Å³": 18.9, "moment_μB": 0.0, "atoms_near": "N 1.47 0.22 -1.27; N -0.19 -0.95 1.78; N 0.05 1.73 1.39; Ti 1.90 1.82 0.19; Si -0.39 0.58 2.60; Ti -2.56 -0.44 -0.86; Ti -0.34 -2.67 0.83; Ti 0.05 -1.17 -2.60; N -0.11 -2.65 -1.14; Ti -2.19 1.94 1.10; Ti 0.79 1.81 -2.60; N -2.93 1.46 -0.69; N 2.54 -0.19 2.24; N -3.12 -1.40 0.78; N -2.06 0.46 2.84; N -1.10 2.46 -2.32; N 1.56 -2.97 1.21; N -2.07 -1.00 -2.74"}, "moving_most_across_the_top": "N, 2.9 Å from the guest", "at_the_end": {"neighbours": {"N": {"count": 5, "shortest_Å": 1.92, "mean_Å": 2.15}, "Si": {"count": 1, "shortest_Å": 3.04, "mean_Å": 3.04}, "Ti": {"count": 7, "shortest_Å": 2.55, "mean_Å": 2.78}}, "charge_e": 1.15, "volume_Å³": 14.1, "moment_μB": 0.0}, "jump_Å": 2.89, "neighbours_left_behind": 9, "other_atoms_that_moved_over_1_Å": [], "band": [[0.0, 0.0], [0.3, 0.33], [0.9, 1.12], [1.3, 1.23], [1.5, 1.54], [1.6, 1.18], [1.9, 1.42], [2.3, 1.35], [2.7, 0.92], [2.9, 0.78]], "other_bands'_tops_eV": ["1.63", "3.39 (unfinished)", "4.11 (unfinished)"], "moved_with_spin": false, "rise_in_the_cell's_pressure_from_start_to_top_GPa": 0.25}}, {"cell": 3, "solution_energy_eV": {"r²SCAN": 1.21, "PBEsol": 0.72, "RPBE": 1.16}, "barrier_eV": {"r²SCAN": 1.99, "PBEsol": 1.55, "RPBE": 1.79}, "top_over_the_element_eV": {"r²SCAN": 3.2, "PBEsol": 2.27, "RPBE": 2.94}, "end_over_start_eV": {"r²SCAN": 0.66, "PBEsol": -0.06, "RPBE": 0.75}, "log10_of_the_hop's_rate_per_s": {"100 °C": {"r²SCAN": -14.0, "PBEsol": -8.1, "RPBE": -11.3, "spread": 5.9}, "400 °C": {"r²SCAN": -1.8, "PBEsol": 1.5, "RPBE": -0.2, "spread": 3.3}}, "in_r²SCAN": {"start's_distance_from_the_void_Å": 1.0, "at_the_start": {"neighbours": {"N": {"count": 4, "shortest_Å": 2.03, "mean_Å": 2.12}, "Si": {"count": 2, "shortest_Å": 2.42, "mean_Å": 2.61}, "Ti": {"count": 7, "shortest_Å": 2.61, "mean_Å": 2.94}}, "charge_e": 0.83, "volume_Å³": 15.6, "moment_μB": 0.0, "atoms_near": "N 0.92 1.32 -1.24; N -0.15 -1.88 0.81; N 0.47 1.21 1.60; N -2.11 0.75 0.74; Si 1.30 -0.80 -1.88; Ti -2.27 -0.22 -1.27; Si -1.19 1.28 2.19; Ti 2.45 0.43 1.37; Ti -2.06 -1.45 1.43; Ti 0.93 2.81 0.12; Ti 1.65 -2.51 0.21; Ti -0.60 2.09 -2.23; Ti -1.03 -2.79 -1.02; N 0.79 -2.54 -1.83; N 2.62 -1.38 1.64"}, "host_atoms_displaced_over_1_Å_at_the_start": {"N": 1}, "rise_in_the_cell's_pressure_on_insertion_GPa": 0.86, "estimated_change_at_a_relaxed_volume_eV": {"solution_energy": -0.02, "barrier": 0.02}, "at_the_top": {"neighbours": {"N": {"count": 4, "shortest_Å": 1.99, "mean_Å": 2.21}, "Si": {"count": 2, "shortest_Å": 2.67, "mean_Å": 2.79}, "Ti": {"count": 7, "shortest_Å": 2.53, "mean_Å": 2.95}}, "charge_e": 0.88, "volume_Å³": 16.1, "moment_μB": 0.0, "atoms_near": "N 1.92 -0.50 0.17; N -0.81 -1.71 -0.71; N -0.15 2.06 0.19; Ti 1.96 1.61 0.00; Ti 1.21 -2.00 -1.23; Si 0.66 0.36 -2.57; N -0.03 -1.38 2.37; Ti -2.72 -0.53 0.19; Si -1.80 2.13 0.81; Ti -0.73 -2.67 1.01; Ti -0.90 0.26 2.94; N -2.44 0.84 1.92; Ti 1.95 -1.79 1.84; N -2.86 1.76 -0.55; N 0.17 -1.28 -3.17; N -0.04 1.95 -2.86; Ti -1.69 -1.79 -2.44; N 1.23 -3.27 0.42"}, "moving_most_across_the_top": "the guest", "at_the_end": {"neighbours": {"N": {"count": 6, "shortest_Å": 2.04, "mean_Å": 2.17}, "Si": {"count": 1, "shortest_Å": 2.75, "mean_Å": 2.75}, "Ti": {"count": 8, "shortest_Å": 2.6, "mean_Å": 2.97}}, "charge_e": 1.71, "volume_Å³": 11.9, "moment_μB": 0.0, "cell's_moment_μB": 0.3}, "jump_Å": 2.57, "neighbours_left_behind": 7, "other_atoms_that_moved_over_1_Å": [], "band": [[0.0, 0.0], [0.1, 0.21], [0.0, 0.13], [0.2, 0.31], [0.5, 0.84], [1.0, 1.58], [1.2, 1.54], [1.7, 1.89], [2.3, 0.93], [2.6, 0.51], [2.6, 0.58]], "band's_warnings": ["neb_end_point"], "other_bands'_tops_eV": ["1.92", "2.90", "2.34 (unfinished)", "2.90 (unfinished)"], "moved_with_spin": false, "rise_in_the_cell's_pressure_from_start_to_top_GPa": -0.58}}], "run_times": ["a search for paths on the learned potential PET-MAD-S 1.6 (121 atoms): 4,903 s on 16 vCPUs (AMD EPYC).", "r²SCAN relaxations and elastic bands in our DFT code, for a guest in a void, 15 runs (121 atoms): 27 to 90 s each on one H200.", "searches for saddles and their ends with a learned potential, and not DFT, 7 runs (121 atoms): 56 to 229 s each on one shared H100.", "searches for lower electronic states, and single points in r²SCAN, PBEsol and RPBE, in our DFT code, 8 runs (120 to 121 atoms): 29 to 113 s each on one H200.", "a search for paths on the learned potential PET-MAD-S 1.6, 2 runs (121 atoms): 1,517 to 2,252 s each on 4 vCPUs (AMD EPYC).", "searches for lower electronic states, and single points in r²SCAN, PBEsol and RPBE, in our DFT code, 3 runs (120 to 121 atoms): 35 to 105 s each on one H100.", "r²SCAN relaxation of an element's crystal in our DFT code (1 atoms): 9 s on 8 vCPUs (AMD EPYC).", "PBEsol relaxation of an element's crystal in our DFT code (1 atoms): 7 s on 8 vCPUs (AMD EPYC).", "RPBE relaxation of an element's crystal in our DFT code (1 atoms): 8 s on 8 vCPUs (AMD EPYC)."]}